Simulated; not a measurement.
{"material": "amorphous MgO on GaAs", "family": "amorphous insulators on silicon, germanium and other cubic channels", "design": {"channel": "GaAs", "host": "Mg", "guest": null, "share": 0.4, "nitrogen": 0}, "what": "one periodic stack of amorphous MgO and GaAs(001), with two interfaces", "formula": "Ga48Mg83As40O95", "method": "A stack is periodic, with two abrupt interfaces on GaAs(001), and has no native oxide, interlayer, hydrogen or fixed charge. Both of the channel's faces end in Ga. The insulator has just enough extra anions to take the electrons of the faces' cut bonds. The insulator was melted and quenched between the faces by the learned potential PET-MAD, with every mass set to 25 u, under restraints that keep the channel whole, its back bonds free of anions, the anions apart and the film unpolarised. Then r²SCAN relaxed it for up to about eight steps at one k-point, with the channel's inner planes held, and lined up the two sides by the potentials at their atoms. The insulator's edges are medians over 6 cells of the glass alone, which PET-MAD quenched and r²SCAN relaxed. They are from PBE0 with 1/ε∞ of exact exchange, in one snapshot of PET-MAD's zero-point and 300 K vibrations. The channel's edges are HSE06's at r²SCAN's lattice, with the valence edge raised as spin–orbit coupling raises r²SCAN's. The code is our DFT code, but for the channel's lattice and spin–orbit shift and the glass's ε∞, which are VASP's.", "check_against_measurements": {"summary": "This method failed its check, against internal photoemission from one group on 12 channels and photoemission from seven groups on silicon. Between channels, a change in the insulator's conduction edge over the channel's valence edge was 0.68 eV off (root mean square), where 0.5 was allowed and predicting no change gives 0.70. A change of insulator was 0.69 eV off for electrons, against 0.64, and 0.87 for holes, against 0.92. Without silica, both were about twice as far off as predicting no change. Against internal photoemission, the conduction edges of insulators other than silica lay 0.5 eV too low on silicon, on average, and 0.5 eV too high on germanium. Barriers for holes were 0.7 eV too high on average, and Al₂O₃'s and HfO₂'s on silicon 0.9 to 2.3 eV too high. Nine of the alloy channels weren't compared, SiGe among them. The channel's gap, which the barrier for electrons subtracts, is unchecked, as are the density, the permittivity and the bonds.", "properties": {}}, "caveats": ["The potential feels no long-range field, and it sets where the ions near the interface end up, and so the interface's dipole. Melting eight pairs again in r²SCAN moved their mean barriers by up to 0.7 eV, and the standard errors leave that out.", "A stack has a gap if r²SCAN gives it over 0.3 eV at its one k-point. The others are averaged in, and the mean is unsound if they are the majority.", "By our own rule, a cell is partly crystallised if its cations' strongest Bragg peak is over half a perfect crystal's. Glassy ones have 0.15 to 0.4 of it, and some lie between.", "The hybrid's gaps of these glasses can miss those of real films by about 2 eV either way. Silica's is 9.9 eV against a measured 8.9 (Afanas'ev and Stesmans, 2000)."], "this_stack": {"electron_barrier_ev": 1.725, "hole_barrier_ev": 2.703, "r2scan_gap_at_one_k_point_ev": 1.683}, "mean_of_all_stacks": {"electron_barrier_ev": 1.651, "hole_barrier_ev": 2.778, "percent_with_a_gap": 100.0}, "partly_crystallised": false, "strongest_bragg_peak_of_the_cations": 0.254, "mean_atom_of_the_channel_faces": {"bonds_to_insulator_anions": 2.0, "bonds_to_insulator_cations": 0.25, "bonds_along_the_face": 0.0, "share_with_under_four_bonds": 0.062}, "largest_force_left_ev_angstrom": 0.076, "quench_ps": 14.4, "structure_from_learned_potential": {"lattice_angstrom": [[11.336, 0.0, 0.0], [0.0, 11.336, 0.0], [0.0, 0.0, 32.35]], "sites_fractional": [["Ga", 0.9995, 0.9987, 0.436], ["Ga", 0.2244, 0.209, 0.4475], ["Ga", 0.9665, 0.4841, 0.4387], ["Ga", 0.2794, 0.7776, 0.4394], ["Ga", 0.4915, 0.9917, 0.4369], ["Ga", 0.7486, 0.2798, 0.4389], ["Ga", 0.4956, 0.5207, 0.4333], ["Ga", 0.7923, 0.7719, 0.4411], ["As", 0.1228, 0.3671, 0.4021], ["As", 0.3696, 0.1255, 0.3962], ["As", 0.1319, 0.8776, 0.394], ["As", 0.369, 0.6361, 0.3917], ["As", 0.6192, 0.3864, 0.3927], ["As", 0.8665, 0.1311, 0.3976], ["As", 0.6375, 0.8768, 0.3981], ["As", 0.8761, 0.6273, 0.3922], ["Ga", 0.0001, 0.2508, 0.3529], ["Ga", 0.2522, 0.0019, 0.3495], ["Ga", 0.0041, 0.7507, 0.3502], ["Ga", 0.2441, 0.4934, 0.3522], ["Ga", 0.4959, 0.2503, 0.3507], ["Ga", 0.7514, 0.0019, 0.3514], ["Ga", 0.5087, 0.7562, 0.3508], ["Ga", 0.7515, 0.5057, 0.3487], ["As", 0.125, 0.125, 0.3066], ["As", 0.375, 0.375, 0.3066], ["As", 0.125, 0.625, 0.3066], ["As", 0.375, 0.875, 0.3066], ["As", 0.625, 0.125, 0.3066], ["As", 0.875, 0.375, 0.3066], ["As", 0.625, 0.625, 0.3066], ["As", 0.875, 0.875, 0.3066], ["Ga", 0.0, 0.0, 0.2628], ["Ga", 0.25, 0.25, 0.2628], ["Ga", 0.0, 0.5, 0.2628], ["Ga", 0.25, 0.75, 0.2628], ["Ga", 0.5, 0.0, 0.2628], ["Ga", 0.75, 0.25, 0.2628], ["Ga", 0.5, 0.5, 0.2628], ["Ga", 0.75, 0.75, 0.2628], ["As", 0.125, 0.375, 0.219], ["As", 0.375, 0.125, 0.219], ["As", 0.125, 0.875, 0.219], ["As", 0.375, 0.625, 0.219], ["As", 0.625, 0.375, 0.219], ["As", 0.875, 0.125, 0.219], ["As", 0.625, 0.875, 0.219], ["As", 0.875, 0.625, 0.219], ["Ga", 0.0, 0.25, 0.1752], ["Ga", 0.25, 0.0, 0.1752], ["Ga", 0.0, 0.75, 0.1752], ["Ga", 0.25, 0.5, 0.1752], ["Ga", 0.5, 0.25, 0.1752], ["Ga", 0.75, 0.0, 0.1752], ["Ga", 0.5, 0.75, 0.1752], ["Ga", 0.75, 0.5, 0.1752], ["As", 0.125, 0.125, 0.1314], ["As", 0.375, 0.375, 0.1314], ["As", 0.125, 0.625, 0.1314], ["As", 0.375, 0.875, 0.1314], ["As", 0.625, 0.125, 0.1314], ["As", 0.875, 0.375, 0.1314], ["As", 0.625, 0.625, 0.1314], ["As", 0.875, 0.875, 0.1314], ["Ga", 0.9935, 0.0087, 0.0899], ["Ga", 0.2424, 0.2577, 0.085], ["Ga", 0.0037, 0.4996, 0.0858], ["Ga", 0.2523, 0.7457, 0.0872], ["Ga", 0.5041, 0.0027, 0.0876], ["Ga", 0.7383, 0.2578, 0.0879], ["Ga", 0.49, 0.5115, 0.0862], ["Ga", 0.7481, 0.7513, 0.0863], ["As", 0.1295, 0.39, 0.0375], ["As", 0.3859, 0.1332, 0.0438], ["As", 0.1273, 0.8866, 0.0497], ["As", 0.3725, 0.6339, 0.036], ["As", 0.6097, 0.3847, 0.0426], ["As", 0.8649, 0.132, 0.0463], ["As", 0.6325, 0.8865, 0.0406], ["As", 0.8772, 0.6317, 0.0409], ["Ga", 0.966, 0.2807, 0.0054], ["Ga", 0.268, 0.993, 0.0069], ["Ga", 0.9979, 0.7817, 0.0043], ["Ga", 0.3016, 0.4907, 0.9783], ["Ga", 0.4788, 0.2712, 0.9931], ["Ga", 0.7765, 0.9957, 0.9956], ["Ga", 0.48, 0.8009, 0.9969], ["Ga", 0.7555, 0.4914, 0.0013], ["Mg", 0.4547, 0.1231, 0.7459], ["O", 0.9195, 0.8688, 0.4609], ["O", 0.7536, 0.4592, 0.5438], ["Mg", 0.0625, 0.7705, 0.5795], ["O", 0.7992, 0.7389, 0.8089], ["O", 0.8436, 0.3054, 0.8985], ["O", 0.839, 0.542, 0.6479], ["O", 0.4849, 0.2329, 0.6469], ["O", 0.7051, 0.5429, 0.948], ["O", 0.4547, 0.0724, 0.9005], ["O", 0.8935, 0.3806, 0.7937], ["Mg", 0.5037, 0.6697, 0.7672], ["Mg", 0.598, 0.5302, 0.8467], ["Mg", 0.6838, 0.1043, 0.8225], ["O", 0.6611, 0.9665, 0.8594], ["O", 0.9904, 0.3556, 0.7003], ["O", 0.9823, 0.7582, 0.6349], ["O", 0.3567, 0.8896, 0.9745], ["Mg", 0.8861, 0.6683, 0.8606], ["O", 0.6609, 0.1394, 0.5761], ["Mg", 0.4937, 0.0531, 0.6491], ["Mg", 0.7719, 0.1615, 0.625], ["O", 0.5347, 0.5018, 0.7903], ["O", 0.3955, 0.8751, 0.4596], ["O", 0.3051, 0.2562, 0.4933], ["Mg", 0.0861, 0.5041, 0.5315], ["Mg", 0.5524, 0.4608, 0.9314], ["O", 0.9771, 0.5623, 0.9012], ["O", 0.117, 0.2494, 0.7921], ["Mg", 0.681, 0.9739, 0.5844], ["Mg", 0.7483, 0.2405, 0.9445], ["Mg", 0.3732, 0.0619, 0.8421], ["O", 0.1114, 0.0889, 0.4719], ["O", 0.0612, 0.9618, 0.7923], ["Mg", 0.5574, 0.7319, 0.6064], ["Mg", 0.8206, 0.7995, 0.6199], ["Mg", 0.4999, 0.2446, 0.8863], ["O", 0.4793, 0.7586, 0.5462], ["Mg", 0.4787, 0.3349, 0.8106], ["Mg", 0.7548, 0.7552, 0.7468], ["O", 0.2548, 0.2683, 0.5943], ["Mg", 0.1307, 0.6496, 0.9188], ["Mg", 0.8845, 0.3745, 0.6517], ["O", 0.3065, 0.4684, 0.6608], ["Mg", 0.2105, 0.2852, 0.8409], ["Mg", 0.0289, 0.1778, 0.5188], ["Mg", 0.6037, 0.4271, 0.5164], ["O", 0.7158, 0.3337, 0.6289], ["O", 0.5209, 0.0576, 0.4891], ["O", 0.5817, 0.6724, 0.8788], ["O", 0.0969, 0.0923, 0.5663], ["O", 0.991, 0.9977, 0.899], ["Mg", 0.1409, 0.7738, 0.6644], ["Mg", 0.3377, 0.7956, 0.8358], ["Mg", 0.8212, 0.9822, 0.8798], ["Mg", 0.8452, 0.5521, 0.7924], ["O", 0.4168, 0.7422, 0.645], ["Mg", 0.0356, 0.1914, 0.6857], ["O", 0.3651, 0.0087, 0.7838], ["O", 0.4896, 0.3297, 0.5465], ["Mg", 0.6845, 0.7069, 0.9257], ["O", 0.7476, 0.6902, 0.4863], ["O", 0.2064, 0.4561, 0.7466], ["O", 0.207, 0.7339, 0.6079], ["O", 0.6179, 0.0683, 0.7683], ["O", 0.9468, 0.2149, 0.6293], ["Mg", 0.2644, 0.0978, 0.5856], ["O", 0.5839, 0.5743, 0.6289], ["O", 0.5759, 0.2874, 0.9453], ["O", 0.421, 0.5606, 0.9454], ["Mg", 0.9621, 0.8277, 0.9177], ["Mg", 0.8414, 0.6072, 0.5289], ["Mg", 0.6042, 0.328, 0.6768], ["O", 0.8638, 0.1361, 0.5151], ["O", 0.5878, 0.795, 0.7335], ["O", 0.575, 0.9041, 0.6222], ["Mg", 0.2327, 0.5516, 0.6104], ["Mg", 0.08, 0.2985, 0.5948], ["O", 0.1958, 0.4926, 0.934], ["O", 0.0108, 0.6048, 0.7976], ["Mg", 0.9784, 0.5868, 0.6184], ["O", 0.7018, 0.9306, 0.5263], ["Mg", 0.2326, 0.0274, 0.6806], ["O", 0.4882, 0.5328, 0.488], ["Mg", 0.9786, 0.7845, 0.7917], ["O", 0.0097, 0.1956, 0.9591], ["O", 0.3696, 0.233, 0.8427], ["O", 0.0908, 0.635, 0.6966], ["Mg", 0.0362, 0.0267, 0.9581], ["O", 0.7548, 0.7629, 0.6753], ["Mg", 0.2219, 0.9129, 0.7685], ["O", 0.8621, 0.1251, 0.8393], ["Mg", 0.2066, 0.6437, 0.7432], ["Mg", 0.5194, 0.9212, 0.7685], ["Mg", 0.1279, 0.465, 0.6874], ["O", 0.2066, 0.0628, 0.9585], ["O", 0.9907, 0.6238, 0.5605], ["O", 0.7127, 0.2995, 0.7247], ["O", 0.3363, 0.3268, 0.9708], ["O", 0.9983, 0.5757, 0.4836], ["O", 0.9113, 0.9108, 0.9786], ["Mg", 0.6537, 0.7969, 0.8422], ["O", 0.4652, 0.9846, 0.7054], ["Mg", 0.9668, 0.1831, 0.8934], ["O", 0.9183, 0.8145, 0.7357], ["Mg", 0.8329, 0.4729, 0.9113], ["O", 0.408, 0.291, 0.7537], ["Mg", 0.3183, 0.3544, 0.5462], ["Mg", 0.3604, 0.6372, 0.5206], ["O", 0.2235, 0.7186, 0.488], ["O", 0.5469, 0.4778, 0.7019], ["Mg", 0.6906, 0.5962, 0.6793], ["Mg", 0.6376, 0.8946, 0.6812], ["Mg", 0.1006, 0.9304, 0.8535], ["Mg", 0.5716, 0.2725, 0.5951], ["Mg", 0.4409, 0.9142, 0.5177], ["Mg", 0.6522, 0.7664, 0.5276], ["O", 0.3262, 0.0104, 0.6317], ["O", 0.216, 0.2032, 0.6929], ["O", 0.7725, 0.5134, 0.8521], ["Mg", 0.4411, 0.7026, 0.9122], ["O", 0.3103, 0.9625, 0.5503], ["Mg", 0.0472, 0.743, 0.4893], ["Mg", 0.6882, 0.105, 0.515], ["Mg", 0.3423, 0.8511, 0.6031], ["O", 0.2581, 0.5165, 0.5499], ["O", 0.0772, 0.7659, 0.9557], ["O", 0.7313, 0.0598, 0.9442], ["O", 0.219, 0.7513, 0.7934], ["O", 0.6257, 0.2615, 0.8376], ["Mg", 0.9936, 0.0456, 0.6141], ["O", 0.377, 0.6444, 0.7269], ["Mg", 0.9878, 0.1275, 0.7945], ["Mg", 0.0797, 0.4268, 0.8941], ["Mg", 0.2321, 0.2781, 0.7477], ["O", 0.0821, 0.4543, 0.6244], ["Mg", 0.3209, 0.2936, 0.6505], ["Mg", 0.1463, 0.6419, 0.8341], ["O", 0.8395, 0.363, 0.9805], ["Mg", 0.3207, 0.9822, 0.9221], ["O", 0.5536, 0.8114, 0.9442], ["O", 0.0561, 0.0185, 0.671], ["O", 0.698, 0.0654, 0.6708], ["Mg", 0.4432, 0.5801, 0.6651], ["Mg", 0.187, 0.2364, 0.9479], ["O", 0.7619, 0.5787, 0.7387], ["Mg", 0.5912, 0.9787, 0.9157], ["O", 0.2895, 0.6766, 0.8797], ["Mg", 0.0711, 0.4326, 0.79], ["Mg", 0.878, 0.9541, 0.5309], ["Mg", 0.8783, 0.3091, 0.741], ["O", 0.653, 0.2681, 0.4864], ["Mg", 0.7284, 0.125, 0.7256], ["Mg", 0.3969, 0.8141, 0.6989], ["O", 0.2272, 0.8691, 0.7088], ["Mg", 0.792, 0.3265, 0.8408], ["O", 0.4962, 0.7939, 0.8111], ["O", 0.9106, 0.1292, 0.7376], ["Mg", 0.3233, 0.5015, 0.8867], ["O", 0.1225, 0.2597, 0.8911], ["Mg", 0.9209, 0.6914, 0.6914], ["Mg", 0.1612, 0.9761, 0.5233], ["Mg", 0.4755, 0.2206, 0.4985], ["O", 0.4815, 0.4276, 0.8762], ["O", 0.0383, 0.7698, 0.8621], ["O", 0.8521, 0.9622, 0.5959], ["O", 0.034, 0.8672, 0.5318], ["O", 0.1827, 0.464, 0.8451], ["Mg", 0.9749, 0.9683, 0.7223], ["O", 0.0211, 0.3405, 0.5383], ["O", 0.2696, 0.9381, 0.8658], ["Mg", 0.8483, 0.3257, 0.5215], ["O", 0.8649, 0.373, 0.4615], ["Mg", 0.6494, 0.4477, 0.7482], ["Mg", 0.3879, 0.4624, 0.7326], ["O", 0.7346, 0.7027, 0.5768], ["O", 0.8066, 0.7953, 0.8973], ["Mg", 0.72, 0.5156, 0.601]]}, "structure_after_r2scan": {"lattice_angstrom": [[11.336, 0.0, 0.0], [0.0, 11.336, 0.0], [0.0, 0.0, 32.35]], "sites_fractional": [["Ga", 0.9974, 0.9916, 0.4357], ["Ga", 0.2245, 0.1987, 0.4472], ["Ga", 0.9671, 0.4736, 0.4383], ["Ga", 0.2801, 0.7674, 0.4386], ["Ga", 0.4899, 0.9839, 0.4364], ["Ga", 0.7492, 0.2709, 0.4383], ["Ga", 0.4986, 0.5133, 0.4336], ["Ga", 0.7913, 0.7649, 0.4409], ["As", 0.1235, 0.3595, 0.4022], ["As", 0.3704, 0.1206, 0.3959], ["As", 0.1313, 0.8717, 0.3941], ["As", 0.3719, 0.6284, 0.3915], ["As", 0.6211, 0.3813, 0.3926], ["As", 0.8669, 0.1252, 0.3973], ["As", 0.6375, 0.8721, 0.3981], ["As", 0.8786, 0.622, 0.3923], ["Ga", 0.9987, 0.2478, 0.3528], ["Ga", 0.2501, 0.9989, 0.3497], ["Ga", 0.0028, 0.7485, 0.3501], ["Ga", 0.2423, 0.4898, 0.3526], ["Ga", 0.4949, 0.2483, 0.3508], ["Ga", 0.7498, 0.9994, 0.3511], ["Ga", 0.5077, 0.754, 0.351], ["Ga", 0.7507, 0.5044, 0.3489], ["As", 0.125, 0.125, 0.3066], ["As", 0.375, 0.375, 0.3066], ["As", 0.125, 0.625, 0.3066], ["As", 0.375, 0.875, 0.3066], ["As", 0.625, 0.125, 0.3066], ["As", 0.875, 0.375, 0.3066], ["As", 0.625, 0.625, 0.3066], ["As", 0.875, 0.875, 0.3066], ["Ga", 0.0, 0.0, 0.2628], ["Ga", 0.25, 0.25, 0.2628], ["Ga", 0.0, 0.5, 0.2628], ["Ga", 0.25, 0.75, 0.2628], ["Ga", 0.5, 0.0, 0.2628], ["Ga", 0.75, 0.25, 0.2628], ["Ga", 0.5, 0.5, 0.2628], ["Ga", 0.75, 0.75, 0.2628], ["As", 0.125, 0.375, 0.219], ["As", 0.375, 0.125, 0.219], ["As", 0.125, 0.875, 0.219], ["As", 0.375, 0.625, 0.219], ["As", 0.625, 0.375, 0.219], ["As", 0.875, 0.125, 0.219], ["As", 0.625, 0.875, 0.219], ["As", 0.875, 0.625, 0.219], ["Ga", 0.0, 0.25, 0.1752], ["Ga", 0.25, 0.0, 0.1752], ["Ga", 0.0, 0.75, 0.1752], ["Ga", 0.25, 0.5, 0.1752], ["Ga", 0.5, 0.25, 0.1752], ["Ga", 0.75, 0.0, 0.1752], ["Ga", 0.5, 0.75, 0.1752], ["Ga", 0.75, 0.5, 0.1752], ["As", 0.125, 0.125, 0.1314], ["As", 0.375, 0.375, 0.1314], ["As", 0.125, 0.625, 0.1314], ["As", 0.375, 0.875, 0.1314], ["As", 0.625, 0.125, 0.1314], ["As", 0.875, 0.375, 0.1314], ["As", 0.625, 0.625, 0.1314], ["As", 0.875, 0.875, 0.1314], ["Ga", 0.9962, 0.006, 0.0899], ["Ga", 0.2451, 0.2553, 0.0847], ["Ga", 0.0051, 0.4974, 0.0856], ["Ga", 0.2567, 0.7417, 0.0869], ["Ga", 0.506, 0.9992, 0.0877], ["Ga", 0.7404, 0.2547, 0.0876], ["Ga", 0.4919, 0.5091, 0.0856], ["Ga", 0.7497, 0.7473, 0.0869], ["As", 0.1307, 0.3855, 0.0372], ["As", 0.3848, 0.1258, 0.0439], ["As", 0.1287, 0.8812, 0.0504], ["As", 0.3731, 0.6269, 0.0356], ["As", 0.6091, 0.3763, 0.0424], ["As", 0.8676, 0.1265, 0.0469], ["As", 0.6342, 0.8795, 0.042], ["As", 0.874, 0.6231, 0.0417], ["Ga", 0.9698, 0.2713, 0.0047], ["Ga", 0.2699, 0.9826, 0.0067], ["Ga", 0.9992, 0.7696, 0.0073], ["Ga", 0.2985, 0.4735, 0.9779], ["Ga", 0.4795, 0.2581, 0.9925], ["Ga", 0.7799, 0.9851, 0.9978], ["Ga", 0.4863, 0.7894, 0.9973], ["Ga", 0.757, 0.4786, 0.001], ["Mg", 0.4555, 0.0999, 0.7452], ["O", 0.9161, 0.8635, 0.4611], ["O", 0.7546, 0.4435, 0.5429], ["Mg", 0.0579, 0.7517, 0.5793], ["O", 0.8043, 0.7283, 0.8082], ["O", 0.842, 0.2829, 0.8976], ["O", 0.8372, 0.5188, 0.6459], ["O", 0.4863, 0.2046, 0.6471], ["O", 0.7072, 0.5273, 0.9478], ["O", 0.465, 0.0568, 0.9], ["O", 0.8972, 0.3669, 0.793], ["Mg", 0.503, 0.6468, 0.7663], ["Mg", 0.5983, 0.5105, 0.8466], ["Mg", 0.6872, 0.0849, 0.8237], ["O", 0.6697, 0.9445, 0.8596], ["O", 0.9885, 0.3343, 0.6986], ["O", 0.9785, 0.7377, 0.6352], ["O", 0.3646, 0.8812, 0.9767], ["Mg", 0.901, 0.6476, 0.8604], ["O", 0.6656, 0.1174, 0.5757], ["Mg", 0.4767, 0.0256, 0.6466], ["Mg", 0.777, 0.1314, 0.626], ["O", 0.5381, 0.481, 0.7898], ["O", 0.3939, 0.8672, 0.4584], ["O", 0.3062, 0.2454, 0.4927], ["Mg", 0.0862, 0.4875, 0.5319], ["Mg", 0.5536, 0.4462, 0.9317], ["O", 0.9763, 0.5353, 0.9016], ["O", 0.1181, 0.2252, 0.7909], ["Mg", 0.6825, 0.9514, 0.5808], ["Mg", 0.7492, 0.2248, 0.9455], ["Mg", 0.3811, 0.0407, 0.8417], ["O", 0.1129, 0.0774, 0.4705], ["O", 0.0681, 0.9294, 0.7998], ["Mg", 0.5581, 0.7174, 0.6061], ["Mg", 0.8192, 0.7818, 0.619], ["Mg", 0.5033, 0.2287, 0.8858], ["O", 0.4784, 0.7437, 0.5453], ["Mg", 0.4813, 0.3129, 0.8084], ["Mg", 0.7526, 0.7369, 0.7462], ["O", 0.2558, 0.2486, 0.594], ["Mg", 0.1242, 0.6313, 0.9184], ["Mg", 0.8785, 0.3507, 0.6511], ["O", 0.3115, 0.445, 0.6614], ["Mg", 0.2119, 0.262, 0.8397], ["Mg", 0.0298, 0.1625, 0.5176], ["Mg", 0.6039, 0.4104, 0.5163], ["O", 0.7157, 0.3005, 0.6315], ["O", 0.5204, 0.0457, 0.4889], ["O", 0.5851, 0.6519, 0.8797], ["O", 0.099, 0.0744, 0.5635], ["O", 0.9938, 0.9757, 0.8997], ["Mg", 0.1357, 0.7563, 0.6651], ["Mg", 0.3473, 0.7737, 0.8354], ["Mg", 0.8385, 0.9453, 0.8696], ["Mg", 0.847, 0.5367, 0.7926], ["O", 0.4178, 0.7262, 0.6434], ["Mg", 0.0328, 0.169, 0.6852], ["O", 0.3683, 0.9841, 0.7831], ["O", 0.4923, 0.3108, 0.5471], ["Mg", 0.6896, 0.6904, 0.9253], ["O", 0.7484, 0.6744, 0.4844], ["O", 0.2056, 0.4351, 0.7456], ["O", 0.2023, 0.7125, 0.6082], ["O", 0.6188, 0.0474, 0.7696], ["O", 0.9487, 0.1952, 0.6272], ["Mg", 0.2631, 0.0785, 0.5843], ["O", 0.5833, 0.5562, 0.6273], ["O", 0.5772, 0.2743, 0.9455], ["O", 0.4226, 0.5428, 0.9476], ["Mg", 0.9622, 0.8095, 0.9221], ["Mg", 0.8457, 0.5882, 0.5253], ["Mg", 0.6027, 0.3066, 0.6775], ["O", 0.8651, 0.1191, 0.5121], ["O", 0.5857, 0.7721, 0.7322], ["O", 0.5807, 0.8936, 0.6224], ["Mg", 0.2344, 0.5324, 0.6108], ["Mg", 0.0808, 0.2824, 0.5945], ["O", 0.1972, 0.4742, 0.9324], ["O", 0.0102, 0.5949, 0.8007], ["Mg", 0.9795, 0.566, 0.6186], ["O", 0.7005, 0.9117, 0.5227], ["Mg", 0.2191, 0.0039, 0.6794], ["O", 0.4888, 0.5185, 0.4885], ["Mg", 0.976, 0.7742, 0.787], ["O", 0.0153, 0.1824, 0.96], ["O", 0.3728, 0.2122, 0.8414], ["O", 0.0887, 0.6155, 0.6973], ["Mg", 0.0377, 0.0137, 0.9585], ["O", 0.7514, 0.74, 0.6733], ["Mg", 0.2207, 0.8896, 0.7688], ["O", 0.8679, 0.0986, 0.8366], ["Mg", 0.2112, 0.6227, 0.7422], ["Mg", 0.5238, 0.8986, 0.7685], ["Mg", 0.1244, 0.4444, 0.6872], ["O", 0.2103, 0.0458, 0.9572], ["O", 0.9872, 0.6041, 0.5608], ["O", 0.7139, 0.2777, 0.7254], ["O", 0.3348, 0.3093, 0.9709], ["O", 0.9995, 0.5628, 0.4837], ["O", 0.9134, 0.8972, 0.9803], ["Mg", 0.6571, 0.7745, 0.8424], ["O", 0.4789, 0.9663, 0.7034], ["Mg", 0.9651, 0.1598, 0.8907], ["O", 0.9119, 0.8042, 0.7321], ["Mg", 0.8318, 0.4518, 0.9107], ["O", 0.4091, 0.2692, 0.7514], ["Mg", 0.3206, 0.3378, 0.5467], ["Mg", 0.3595, 0.6213, 0.5199], ["O", 0.2262, 0.7044, 0.4868], ["O", 0.5515, 0.4588, 0.701], ["Mg", 0.6902, 0.574, 0.6781], ["Mg", 0.6401, 0.8764, 0.6813], ["Mg", 0.1132, 0.9014, 0.8584], ["Mg", 0.5767, 0.2495, 0.5953], ["Mg", 0.442, 0.8995, 0.5166], ["Mg", 0.6502, 0.747, 0.5258], ["O", 0.3152, 0.9858, 0.6309], ["O", 0.2131, 0.1796, 0.6919], ["O", 0.7727, 0.4944, 0.851], ["Mg", 0.4448, 0.6822, 0.913], ["O", 0.3106, 0.9439, 0.5493], ["Mg", 0.0513, 0.7281, 0.4875], ["Mg", 0.6889, 0.0889, 0.5134], ["Mg", 0.3346, 0.8279, 0.6013], ["O", 0.259, 0.4998, 0.5498], ["O", 0.0754, 0.7392, 0.9596], ["O", 0.7273, 0.0502, 0.949], ["O", 0.2303, 0.7268, 0.7926], ["O", 0.6287, 0.2433, 0.8366], ["Mg", 0.9948, 0.0287, 0.6096], ["O", 0.3794, 0.6221, 0.7246], ["Mg", 0.9959, 0.0917, 0.7921], ["Mg", 0.0814, 0.4047, 0.8935], ["Mg", 0.2314, 0.2567, 0.7465], ["O", 0.087, 0.4371, 0.624], ["Mg", 0.3216, 0.27, 0.6501], ["Mg", 0.1538, 0.6252, 0.8344], ["O", 0.842, 0.3513, 0.9801], ["Mg", 0.333, 0.9669, 0.923], ["O", 0.5587, 0.7947, 0.9447], ["O", 0.0486, 0.9962, 0.6664], ["O", 0.7552, 0.018, 0.6777], ["Mg", 0.445, 0.563, 0.6643], ["Mg", 0.1895, 0.2183, 0.9465], ["O", 0.7667, 0.5615, 0.7379], ["Mg", 0.6032, 0.9646, 0.9162], ["O", 0.3, 0.6539, 0.8781], ["Mg", 0.0734, 0.4151, 0.7907], ["Mg", 0.8779, 0.9345, 0.5269], ["Mg", 0.8834, 0.2874, 0.7416], ["O", 0.654, 0.2549, 0.4856], ["Mg", 0.7323, 0.1054, 0.7289], ["Mg", 0.3995, 0.7951, 0.6982], ["O", 0.231, 0.8487, 0.7084], ["Mg", 0.7936, 0.3116, 0.8397], ["O", 0.5041, 0.7706, 0.8103], ["O", 0.9156, 0.11, 0.7368], ["Mg", 0.3244, 0.4816, 0.8858], ["O", 0.1228, 0.2373, 0.8898], ["Mg", 0.9171, 0.6699, 0.6914], ["Mg", 0.1623, 0.9579, 0.5215], ["Mg", 0.4761, 0.2083, 0.4972], ["O", 0.4829, 0.4092, 0.8768], ["O", 0.056, 0.7414, 0.8709], ["O", 0.8539, 0.9416, 0.5926], ["O", 0.0358, 0.8479, 0.5306], ["O", 0.1833, 0.4426, 0.8439], ["Mg", 0.913, 0.9539, 0.7019], ["O", 0.0209, 0.3243, 0.5378], ["O", 0.2834, 0.915, 0.8673], ["Mg", 0.8482, 0.3086, 0.5206], ["O", 0.8648, 0.3639, 0.4612], ["Mg", 0.6538, 0.4293, 0.7478], ["Mg", 0.3866, 0.4394, 0.7288], ["O", 0.7307, 0.689, 0.5759], ["O", 0.8146, 0.7728, 0.8961], ["Mg", 0.722, 0.512, 0.5981]]}, "definitions": "The barrier for holes is the channel's valence edge less the insulator's, and that for electrons is the insulator's conduction edge less the channel's. By our own rule, the glass's valence edge passes over one filled level for every 20 anions, which in oxides usually puts it 0.2 to 0.7 eV under the highest, and with nitrogen can put it further. Its conduction edge passes over up to as many empty levels that are spread over fewer than ten atoms.", "run_times": ["r²SCAN and HSE06 on the channel's crystal in our DFT code (8 atoms): 46 s on 16 vCPUs (Intel Xeon).", "melt, quench and vibrations of the glass with PET-MAD, 6 runs (132 atoms): 2,167 to 2,276 s each on 4 vCPUs (AMD EPYC).", "r²SCAN relaxation of the glass in our DFT code, 6 runs (132 atoms): 111 to 925 s each on 16 vCPUs (AMD EPYC, Intel Xeon).", "levels of the glass in our DFT code, once with HSE06 and twice with dielectric-dependent PBE0, 6 runs (132 atoms): 323 to 548 s each on 16 vCPUs (AMD EPYC).", "melt and quench of the insulator on the channel with PET-MAD, 10 runs (266 atoms): 1,329 to 1,703 s each on 16 vCPUs (AMD EPYC).", "r²SCAN relaxation of the stack in our DFT code, 10 runs (266 atoms): 196 to 544 s each on 16 vCPUs (AMD EPYC, Intel Xeon)."]}